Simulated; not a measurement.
{"formula": "La3In2Ga3O12", "space_group": "Ia-3d", "property": "relaxed structure and formation energy", "method": {"name": "r²SCAN", "program": "dft", "known_error": "On oxides and halides in our tests, it missed measured formation enthalpies by 0.07 eV per atom and volumes by 1% on average. Its competing phases and elements may have used any of our builds. Put on one zero, their energies agreed within 0.13 meV per atom in nine of ten, but about one magnetic run in fifty ended in another state."}, "notes": ["A learned potential took the relaxation's first steps, and DFT finished it. No distortion of lower symmetry was looked for, except any that an order of spins or orbitals brings, so the crystal may be unstable against one.", "The hull is built from a list of measured and predicted phases of these elements, in the same method. Most of those were relaxed by a learned potential and then loosely by DFT, which in a few left the potential's cell as it was.", "Our list of phases has no other structure of this formula, so none was compared.", "The relaxed crystal is itself among the listed phases, one from the Materials Project.", "The gap in r²SCAN is typically 20 to 30% too narrow, by our tests."], "values": {"formation_energy_eV_per_atom": -2.709, "energy_above_hull_meV_per_atom": 0, "cohesive_energy_eV_per_atom": 5.67, "band_gap_eV": 3.48, "gap_is_direct": true, "least_direct_gap_eV": 3.48, "density_g_per_cm3": 6.39, "volume_Å3_per_atom": 13.62, "magnetic_order": "none", "dimensions_of_bonding": 3, "is_polar": false, "nearest_neighbours_Å": {"Ga–O": 1.87, "In–O": 2.17, "La–O": 2.48}, "neighbours": {"La": "8 O (4 at 2.48 and 4 at 2.59 Å)", "In": "6 O at 2.17 Å [InO₆ octahedron, angles 86 to 94°]", "Ga": "4 O at 1.87 Å [GaO₄ tetrahedron, angles 99 to 115°]", "O": "1 Ga at 1.87 Å, 1 In at 2.17 Å (Ga–O–In 127°) and 2 La at 2.48 and 2.59 Å"}, "shortest_distances_of_other_pairs_Å": {"La–Ga": 3.24, "La–In": 3.62, "In–Ga": 3.62, "La–La": 3.97, "Ga–Ga": 3.97}, "lowest_mixture_of_other_formulas": [{"formula": "LaGaO3", "space_group": "Pnma", "share_of_atoms": 0.75, "formation_energy_eV_per_atom": -2.966, "structure_is_from": "the Materials Project"}, {"formula": "In2O3", "space_group": "Ia-3", "share_of_atoms": 0.25, "formation_energy_eV_per_atom": -1.851, "structure_is_from": "the Materials Project"}], "energy_above_that_mixture_meV_per_atom": -23}, "structure": {"cell": {"a": 12.964}, "sites": [["La", "24c", 0.125, 0, 0.25], ["In", "16a", 0, 0, 0], ["Ga", "24d", 0.375, 0, 0.25], ["O", "96h", 0.0319, 0.0552, 0.6552]], "relaxed_in": "r²SCAN", "before_relaxation": {"source": "a calculated one from the Materials Project", "space_group": "Ia-3d", "cell": {"a": 13.087}, "sites": [["La", "24c", 0.125, 0, 0.25], ["In", "16a", 0, 0, 0], ["Ga", "24d", 0.375, 0, 0.25], ["O", "96h", 0.0308, 0.0557, 0.6559]]}}, "notes_on_the_results": {"notes": ["Through its 8 O, La shares edges with 4 La, 4 In and 2 Ga, and corners with 4 Ga. Through its 6 O, In shares edges with 6 La, and corners with 6 Ga. Through its 4 O, Ga shares edges with 2 La, and corners with 4 La and 4 In.", "The formation energy is relative to double hcp La, tetragonal In, α-Ga and O₂ molecules.", "No moments survive from a start with parallel spins.", "The band gap is direct, at Γ."]}, "run_times": {"relaxation_and_ground_state": ["The learned potential PET-MAD, first guess at the structure, which DFT may not use (80 atoms): 16 s on 4 vCPUs (AMD EPYC).", "r²SCAN single point, 2 runs (80 atoms): 46 s (2×2×2 k-mesh, spin-polarised) and 50 s (32 k-points) on 4 vCPUs.", "r²SCAN relaxation (80 atoms, 2×2×2 k-mesh, 4 steps): 26 s on 16 vCPUs (AMD EPYC).", "r²SCAN single point with band energies, 2 runs (80 atoms, 2×2×2 k-mesh): 8 s (bands at 2 k-points) and 17 s (bands at 8 k-points) on 16 vCPUs (AMD EPYC).", "Together these used 21 vCPU-minutes."]}}